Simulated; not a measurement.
{"formula": "Al2SbAs", "space_group": "I-42d", "property": "band gap", "method": {"name": "HSE06, without phonons or spin–orbit coupling, but for the values that name the coupling", "program": "dft", "known_error": "In our tests on 150 semiconductors to which it gave 1 to 4 eV, HSE06 missed the measured gap by 0.3 eV on average, and was up to about 1 eV too narrow in ionic ones."}, "notes": ["The change that spin–orbit coupling makes to the gap is from HSE06 made self-consistent with it.", "In our tests on 16 gaps under 4 eV, HSE06 with the coupling was 0.2 eV narrower than measured on average, and it can be 1 eV narrower in an ionic crystal."], "structure": {"cell": {"a": 5.915, "c": 11.782}, "sites": [["Al", "8d", 0.2764, 0.25, 0.125], ["Sb", "4a", 0, 0, 0], ["As", "4b", 0, 0, 0.5]], "relaxed_in": "r²SCAN+rVV10", "starting_structure": "a calculated one from the Alexandria database"}, "values": {"band_gap_eV": 1.83, "gap_type": "direct", "valence_top_at": "Γ", "conduction_bottom_at": "Γ", "least_direct_gap_eV": 1.83, "band_gap_with_spin_orbit_eV": 1.68, "least_direct_gap_with_spin_orbit_eV": 1.68}, "ground_state": {"method": "r²SCAN+rVV10", "program": "dft", "energy_above_hull_meV_per_atom": 19, "band_gap_eV": 1.51, "band_gap_with_spin_orbit_eV": 1.38, "magnetic_order": "none"}, "run_times": {"this_property": ["HSE06 single point with band energies (8 atoms, 75 k-points, bands at 2 k-points): 51 s on 16 vCPUs (Intel Xeon).", "HSE06 single point (8 atoms, 16 k-points): 6 s on 16 vCPUs (AMD EPYC).", "HSE06+SOC single point (8 atoms, 16 k-points): 1.7 min on 16 vCPUs (AMD EPYC).", "Together these used 42 vCPU-minutes."]}}